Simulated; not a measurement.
{"formula": "PrNpO2I2", "space_group": "P4mm", "property": "orbital make-up of the electronic states", "method": {"name": "r²SCAN+rVV10, with Löwdin's projections of the states", "program": "our DFT code", "known_error": "In our tests on 61 crystals, our DFT code and VASP agreed within 0.05 eV on a centre and 1 point on a share nine times in ten, but another choice of orbitals often changes a share by 10 to 60% of itself, and typically moves a centre by 0.1 eV, or by 0.3 for an early metal's d and 0.7 for a metal's p."}, "notes": ["Our DFT code projects the states on free atoms' orbitals, made orthogonal by Löwdin's method, and our own script averages over energy, so counts and shares are approximate.", "A shell's centre is the mean energy of the middle 80% of its filled states, over all its element's atoms, and its marks are the means around their 10% and 90% points. Its count includes its share of the bonds, so a formally empty shell has one too.", "What a shell has below the lowest energy that is counted, as in the 2s bands of N, O and F, is left out, so its count can be short.", "Energies are from the valence-band top, and states are counted down to −12 eV. A shell may have gaps between its marks, so its centre is a mean and needn't be a level. Weight in a distant band can pull a mark far out, and the centre too.", "In reality the 5f states of Np are much changed by spin–orbit coupling and by correlation, which are left out, so their figures are only a rough guide.", "The shares of the highest filled and the lowest empty state are means over any states that are degenerate with them. Those within 0.3 eV can differ, since a flatter band nearby can outweigh that state.", "The rest of the states lies in shells that aren't named, such as most elements' outer s, or in no orbital, as between the atoms. Most metals' empty p shells aren't projected on, so their neighbours' counts and shares take in part of that weight.", "The d shells of Pr and Np are wide enough to take in part of the neighbours' states, so their weight in the filled states can be too high.", "These states are calculated without spin–orbit coupling, which would split I 5p.", "The remaining notes are on the crystal's structure and ground state.", "Pr is calculated as trivalent, with its 4f electrons held in the core, so their moment and levels are left out. Its PAW file is pslibrary's, regenerated with an added f projector that was set by agreement with VASP.", "Pr's filled 4f level can really lie above the anions' bands, and narrow the gap greatly.", "A partly filled 5f shell has several states in r²SCAN, and a calculation can end in one that is up to 0.1 eV per atom above the lowest, with another gap and another ranking of the magnetic orders.", "The ground state's moments on neptunium are the spins alone, without the orbital moments that spin–orbit coupling brings. The real moments on neptunium, and their order, may be quite different, or they may vanish.", "r²SCAN puts the filled 5f levels of neptunium too high and the empty ones too low, so the real gap may be much wider than r²SCAN's, as it was by 1.5 to 2 eV in our tests of three dioxides.", "r²SCAN+rVV10 can choose the wrong magnetic order, or give one to a crystal that really has none."], "structure": {"cell": {"a": 4.07, "c": 9.168}, "sites": [["Pr", "1a", 0, 0, 0], ["Np", "1b", 0.5, 0.5, 0.2616], ["O", "2c", 0.5, 0, 0.1313], ["I", "1a", 0, 0, 0.4579], ["I", "1b", 0.5, 0.5, 0.7957]], "relaxed_in": "r²SCAN+rVV10", "starting_structure": "a calculated one from the Open Quantum Materials Database"}, "values": {"filled_shells": {"Pr 5d": {"electrons_per_atom": 1.3, "centre_eV": -5.01, "lower_mark_eV": -5.9, "upper_mark_eV": -3.5}, "Np 6d": {"electrons_per_atom": 1.4, "centre_eV": -4.84, "lower_mark_eV": -5.9, "upper_mark_eV": -2.1}, "Np 5f": {"electrons_per_atom": 4.2, "centre_eV": -0.38, "lower_mark_eV": -2.6, "upper_mark_eV": 0.0}, "O 2p": {"electrons_per_atom": 4.8, "centre_eV": -4.84, "lower_mark_eV": -5.8, "upper_mark_eV": -3.5}, "I 5p": {"electrons_per_atom": 5.3, "centre_eV": -3.66, "lower_mark_eV": -5.1, "upper_mark_eV": -2.8}}, "shares_within_0.3_eV_of_the_valence_band_top_percent": {"Np 5f": 92, "O 2p": 3, "Np 6d": 3, "I 5p": 1, "Pr 5d": 1, "the rest": 1}, "shares_within_0.3_eV_of_the_conduction_band_bottom_percent": {"Np 5f": 85, "Pr 5d": 7, "Np 6d": 3, "I 5p": 2, "O 2p": 1, "the rest": 2}, "shares_of_the_highest_filled_state_percent": {"Np 5f": 87, "Np 6d": 6, "I 5p": 4, "O 2p": 3}, "shares_of_the_lowest_empty_state_percent": {"Np 5f": 85, "Np 6d": 7, "I 5p": 2, "Pr 5d": 1, "the rest": 5}}, "ground_state": {"method": "r²SCAN+rVV10", "program": "our DFT code", "energy_above_hull_meV_per_atom": 28, "magnetic_order_without_4f_moments": "antiferromagnetic"}, "run_times": {"this_property": ["Our DFT code, r²SCAN+rVV10 single point with density of states (12 atoms, 5×5×5 k-mesh, 10×10×10 k-mesh for the density of states, spin-polarised): 53 s on 16 vCPUs (AMD EPYC)."]}}